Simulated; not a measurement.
{"step": "cyclo[CCHCHCHCHCH]* → cyclo[CCHCHCCHCH]* + H*", "face": "W(110)", "about": "Part of a network of reactions for the thermal atomic layer deposition of W on itself. The slab was cut from the crystal at rev-vdW-DF2's lattice (a = 3.172 Å), and is 6.7 Å thick, with its lowest 50% of atoms held. In rev-vdW-DF2's tests of this slab with Cl, CO and an adatom, a finer k-mesh than the energies' moved an energy of adsorption by up to 0.04 eV (2.1%), a wider cell (where the site was the same) by 0.010 eV (0.5%), and more held layers by 0.02 eV (0.8%), where the percentages are of those energies' mean size.", "method": "Plane-wave PAW DFT in our DFT code. rev-vdW-DF2 made the structures and vibrations, from starts that learned potentials proposed, and r²SCAN+rVV10, optB88-vdW and RPBE are single points on those structures. optB88-vdW is close kin to rev-vdW-DF2, so their agreement shows little, and RPBE has no dispersion, so it binds large fragments too weakly. A star marks what is adsorbed. Each fragment is alone in its cell on a clean face, where a film that grows is crowded and rough. Energies are electronic, with no zero-point energy unless they say so. The slab is W64, with its lowest 32 atoms held, in a cell of 1.14 nm² by 22.5 Å, with a dipole correction. Its k-mesh is 3×3 for structures and 3×3 for energies, which are extrapolated from a Gaussian smearing of 0.2 eV. Each energy had a search for lower electronic states. rev-vdW-DF2's also tested for a magnet, and the other methods have spin only where it found one. Wavenumbers are with the slab held still, so by the reduced mass the stretch of a bond to one of its atoms is too low, by up to about half where that atom is much the lighter. Reactants and products are each at their lowest found, and apart, from runs that aren't among those timed here. Atoms count as bonded within 1.22 times the sum of their covalent radii plus 0.1 Å, and hollows of different stacking aren't told apart.", "search": "The learned potential PET-MAD began 18 scans and 40 guesses with the bonds half made, and refined the lowest, which it also tried at 24 other places. Another learned potential climbed from 32 copies of the lowest tops. DFT tried 3 of the lowest paths, and a lower one may exist. Moves between sites and conformers are taken to be faster than the step. One calculator jumped between all these structures, which is the likely cause of any warning on its trajectory's energy.", "known_errors": ["Against 15 barriers of small molecules on Ru, Rh, Ir and NiAl, derived from measurements (three are those of functionals that match molecular beams, one of them RPBE), the mean absolute error was 0.41 eV (46% of the mean size) in rev-vdW-DF2, 0.50 (55%) in r²SCAN+rVV10, 0.35 (39%) in optB88-vdW and 0.16 (18%) in RPBE. On average rev-vdW-DF2 put the 7 from the gas 0.56 eV (77%) too low, the 5 splittings on the surface 0.29 eV (31%) too low and the 3 recombinations 0.28 eV (22%) too high. In rev-vdW-DF2, 29 differences between them of over 0.2 eV (0.87 on average) were 58% off, and 86% had the right sign. So rev-vdW-DF2 missed our pass mark (0.2 eV and 25%, with differences under 50% off and 85% right in sign). RPBE met it. Trends between faces are barely tested. No measured case had a halogen, a precursor or a large ligand, or was on Mo or a silicide.", "A random 162 steps were searched again on PET-MAD alone, about three times as hard and from another seed. In rev-vdW-DF2 its top was over 0.1 eV lower (about 14% of a typical barrier) in 24, and that much higher in 11. Only 10 of the lower ones were converged saddles that lead to the products, and those were at most 0.5 eV lower.", "As a test of the program alone, VASP made r²SCAN+rVV10 single points on the same structures for 1099 steps of smaller fragments without spin. Its barriers differed from our DFT code's by a mean 0.004 eV (0.6% of their mean size), and by at most 0.03."], "outcome": "The top is a saddle that was converged on DFT's forces, with a negative curvature along its mode. DFT relaxations from its two sides gave the structures before and after it. Those could stop at 0.05 eV/Å, so either may be a shelf and no true minimum.", "top_above_the_reactants_eV": {"rev-vdW-DF2": 0.9, "r²SCAN+rVV10": 0.86, "optB88-vdW": 1.07, "RPBE": 1.0, "range": "0.21 eV, 22% of their mean size (0.21 eV without RPBE)"}, "reaction_energy_eV": {"rev-vdW-DF2": -0.11, "r²SCAN+rVV10": -0.27, "optB88-vdW": 0.03, "RPBE": -0.05, "range": "0.30 eV, 261% of their mean size (0.30 eV without RPBE)", "signs": "too near zero to tell"}, "rates": {"about": "By transition-state theory, at kT/h over the highest in free energy of the top and the two sides, with no tunnelling, diffusion or count of equivalent paths. Where two fragments meet, a constant is per site, and is to be multiplied by both coverages. The adsorbate's atoms vibrate harmonically on a rigid slab, with imaginary modes and those under 50 cm⁻¹ raised to that, which understates the entropy of what is loosely bound.", "°C": [200, 300, 400], "forward": {"rev-vdW-DF2_zero_point_change_to_the_top_eV": -0.18, "rev-vdW-DF2_prefactor_over_the_top_at_300_°C_per_s": "4.1e+12", "log10_rate_constant_per_s": {"rev-vdW-DF2": [4.8, 6.2, 7.2], "r²SCAN+rVV10": [5.2, 6.6, 7.5], "optB88-vdW": [3.1, 4.8, 6.0], "RPBE": [3.8, 5.4, 6.5], "range": [2.1, 1.8, 1.5], "range_without_RPBE": [2.1, 1.8, 1.5]}}, "backward": {"rev-vdW-DF2_zero_point_change_to_the_top_eV": -0.03, "rev-vdW-DF2_prefactor_over_the_top_at_300_°C_per_s": "9.3e+12", "log10_rate_constant_per_s": {"rev-vdW-DF2": [2.5, 4.4, 5.7], "r²SCAN+rVV10": [1.2, 3.3, 4.7], "optB88-vdW": [2.1, 4.1, 5.4], "RPBE": [2.0, 4.0, 5.4], "range": [1.3, 1.1, 1.0], "range_without_RPBE": [1.3, 1.1, 1.0]}}}, "in_rev-vdW-DF2": {"apart": {"cyclo[CCHCHCHCHCH]*": "C to 3 W; C to 1 W (×5)", "cyclo[CCHCHCCHCH]*": "C to 2 W (×2); C to 1 W (×4)", "H*": "H to 3 W"}, "along_the_path": {"before": {"eV_against_the_top_on_the_structures_mesh": -0.85, "parting_C6–H7_Å": 1.11, "bonded": "C to 3 W; C to 1 W (×4); C to 2 W"}, "top": {"eV_against_the_top_on_the_structures_mesh": 0.0, "parting_C6–H7_Å": 1.54, "bonded": "C to 3 W; C to 1 W (×4); C to 2 W; H to 1 W"}, "after": {"eV_against_the_top_on_the_structures_mesh": -0.95, "parting_C6–H7_Å": 2.89, "bonded": "C to 2 W; C to 1 W (×4); C to 3 W; H to 3 W"}}, "at_the_top": {"bonds_to_the_slab_Å": {"C1–W(s)": [2.14, 2.39, 2.65], "C2–W(s)": [2.28], "C4–W(s)": [2.23], "C6–W(s)": [2.19, 2.33], "H7–W(s)": [1.85], "C8–W(s)": [2.38], "C10–W(s)": [2.22]}, "own_bonds_Å": {"C1–C2": 1.49, "C2–C4": 1.44, "C4–C6": 1.47, "C6–C8": 1.5, "C1–C10": 1.48, "C8–C10": 1.43}, "bader_charge_e": -1.59, "bader_charges_e": {"C1": -0.51, "C2": -0.22, "C4": -0.17, "C6": -0.43, "C8": -0.18, "C10": -0.18}, "work_function_eV": {"clean": 5.02, "with_it": 4.46}, "d_band_centre_of_the_bonded_atoms_when_clean_eV": 0.0, "largest_move_of_a_slab_atom_Å": 0.1, "wavenumbers_cm-1": "1216i 116 183 217 324 367 393 463 496 563 585 602 709 723 737 770 783 888 898 929 967 1031 1103 1144 1236 1246 1257 1284 1604 2933 3017 3038 3069", "structure_Å": "C1 0.00 0.00 1.70; C2 0.24 -1.42 2.08; H3 1.21 -1.71 2.51; C4 -0.93 -2.24 2.25; H5 -0.91 -3.24 2.68; C6 -2.17 -1.61 1.77; H7 -3.00 -2.89 1.61; C8 -2.40 -0.18 2.18; H9 -3.33 0.09 2.71; C10 -1.22 0.61 2.26; H11 -1.20 1.59 2.75; W(s) -0.64 -1.99 0.05; W(s) -1.64 0.64 0.08; W(s) 1.19 0.68 0.06; W(s) -3.47 -2.01 0.06"}}, "run_times": ["a search for a fragment's poses with the learned potential PET-MAD (75 atoms): 342 s on 16 vCPUs (Intel Xeon).", "a search for a step's saddles with the learned potential PET-MAD (75 atoms): 605 s on 16 vCPUs (AMD EPYC).", "rev-vdW-DF2 search for a saddle and its ends in our DFT code, with the learned potential PET-MAD choosing the steps (75 atoms): 1,868 s on 16 vCPUs (AMD EPYC).", "rev-vdW-DF2 relaxation of a slab in our DFT code (64 atoms): 78 s on 16 vCPUs (Intel Xeon).", "rev-vdW-DF2 single point on a slab in our DFT code, with a search for lower electronic states, 3 runs (64 to 75 atoms): 35 to 337 s each on 16 vCPUs (AMD EPYC).", "r²SCAN+rVV10 single point on a slab in our DFT code, with a search for lower electronic states, 2 runs (64 to 75 atoms): 185 to 196 s each on 16 vCPUs (AMD EPYC, Intel Xeon).", "optB88-vdW single point on a slab in our DFT code, with a search for lower electronic states, 2 runs (64 to 75 atoms): 75 to 80 s each on 16 vCPUs (AMD EPYC).", "RPBE single point on a slab in our DFT code, with a search for lower electronic states, 2 runs (64 to 75 atoms): 36 to 76 s each on 16 vCPUs (AMD EPYC).", "searches for saddles and their ends with a learned potential, and not DFT (75 atoms): 14 s on one shared H100.", "rev-vdW-DF2 force constants of an adsorbate by finite differences in our DFT code, 2 runs (75 atoms): 864 to 1,157 s each on 16 vCPUs (AMD EPYC)."]}